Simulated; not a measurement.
{"formula": "Sr2InRuO6", "space_group": "Fm-3m", "property": "Bader charges", "method": {"name": "r²SCAN, with Bader's analysis of the density", "program": "our DFT code", "known_error": "In our tests on over 100 crystals, our DFT code's and VASP's mean charges of an element differed by 0.01 e in the median, and by about 0.3 e at most, in perchlorates, where our DFT code's match a calculation with all the electrons."}, "notes": ["A Bader charge is not an oxidation state: in a salt it's usually smaller, and in an alloy it also counts how the atoms share the space.", "Our own script averages the atoms' charges, and gives any maximum of the density on a bond between two like atoms of a non-metal or metalloid to those atoms.", "The remaining notes are on the crystal's structure and ground state.", "r²SCAN can choose the wrong magnetic order, or give one to a crystal that really has none."], "caution": "The crystal's structure or ground state is in some doubt; see the notes after the results.", "structure": {"cell": {"a": 8.074}, "sites": [["Sr", "8c", 0.25, 0.25, 0.25], ["In", "4a", 0, 0, 0], ["Ru", "4b", 0.5, 0.5, 0.5], ["O", "24e", 0.2604, 0, 0]], "relaxed_in": "r²SCAN", "starting_structure": "a calculated one from the Alexandria database"}, "values": {"mean_charges_e": {"Sr": 1.65, "In": 2.03, "Ru": 2.17, "O": -1.25}, "mean_basin_volumes_Å3": {"Sr": 16.7, "In": 10.4, "Ru": 9.4, "O": 13.1}}, "ground_state": {"method": "r²SCAN", "program": "our DFT code", "energy_above_hull_meV_per_atom": 34, "magnetic_order": "antiferromagnetic"}, "notes_on_the_results": {"notes": ["The remaining notes are on the crystal's structure and ground state.", "The crystal lies 34 meV per atom above another structure of this formula, one from our own calculations in space group P2_1/c.", "Without a U, the gap in r²SCAN of a compound with moments on an open d shell can be several times too narrow.", "The ground state leaves out spin–orbit coupling, which is strong on Ru, and can change or remove the moments, and with them the order and any gap."]}, "run_times": {"this_property": ["Our DFT code, r²SCAN single point with Bader charges (20 atoms, 150 k-points, spin-polarised): 29 s on 16 vCPUs (Intel Xeon)."]}}